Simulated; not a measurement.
{"formula": "Rb2NpO4", "space_group": "I4/mmm", "property": "Bader charges", "method": {"name": "r²SCAN+U (U = 1 eV on Np), with Bader's analysis of the density", "program": "our DFT code", "known_error": "In our tests on over 100 crystals, our DFT code's and VASP's mean charges of an element differed by 0.01 e in the median, and by about 0.3 e at most, in perchlorates, where our DFT code's match a calculation with all the electrons."}, "notes": ["Sites are numbered by element in the order of the structure's list, and are given only where an element's atoms differ by 0.05 e or more.", "A Bader charge is not an oxidation state: in a salt it's usually smaller, and in an alloy it also counts how the atoms share the space.", "Our own script averages the atoms' charges, and gives any maximum of the density on a bond between two like atoms of a non-metal or metalloid to those atoms.", "The values leave out spin–orbit coupling.", "The remaining notes are on the crystal's structure and ground state.", "The ground state's moments on neptunium are the spins alone, without the orbital moments that spin–orbit coupling brings. The real moments on neptunium, and their order, may be quite different, or they may vanish.", "With spin–orbit coupling a gap in r²SCAN+U is usually too narrow, so it needn't be nearer the real one than the gap without.", "r²SCAN+U can choose the wrong magnetic order, or give one to a crystal that really has none."], "values": {"mean_charges_e": {"Rb": 0.86, "Np": 2.81, "O": -1.13}, "charges_of_unlike_sites_e": {"O1": -1.18, "O2": -1.08}, "mean_basin_volumes_Å3": {"Rb": 25.8, "Np": 13.9, "O": 15.9}}, "structure": {"cell": {"a": 4.339, "c": 13.855}, "sites": [["Rb", "4e", 0, 0, 0.3479], ["Np", "2a", 0, 0, 0], ["O", "4c", 0, 0.5, 0], ["O", "4e", 0, 0, 0.1374]], "relaxed_in": "r²SCAN+U (U = 1 eV on Np)", "starting_structure": "a calculated one from the Materials Project"}, "ground_state": {"method": "r²SCAN+U", "program": "our DFT code", "energy_above_hull_meV_per_atom": 0, "magnetic_order": "antiferromagnetic"}, "run_times": {"this_property": ["Our DFT code, r²SCAN+U single point with Bader charges (14 atoms, 144 k-points, spin-polarised): 15 s on 16 vCPUs (AMD EPYC)."]}}